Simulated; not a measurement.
{"formula": "LiCa3OsO6", "space_group": "R-3c", "property": "the elastic constants, and the bulk, shear and Young's moduli, in a hybrid", "method": {"name": "small strains in a hybrid, starting from the crystal as relaxed in HSEsol", "program": "dft", "run_in": "HSEsol", "as_run": ["The DFT code strained the relaxed crystal in HSEsol. Its stresses aren't corrected for its coarse k-mesh, since we make no such correction for a magnetic insulator."], "in_general": "The crystal is strained slightly along each independent direction, in the hybrid that relaxed it and its own magnetic order. Each cell's atoms are relaxed on a coarse k-mesh, and r²SCAN's change of stress on a fine one corrects for that, except in a magnetic or correlated insulator, or where a strain nearly closes r²SCAN's gap. The moduli are Hill's means at 0 K. The DFT code relaxes the crystal and each strained cell's atoms, and gives the stresses. Our own scripts combine them and fit the constants."}, "notes": ["The DFT code strained the relaxed crystal in HSEsol. Its stresses aren't corrected for its coarse k-mesh, since we make no such correction for a magnetic insulator."], "values": {"bulk_modulus_in_GPa": 117, "shear_modulus_in_GPa": 65, "Young's_modulus_in_GPa": 165}, "structure": {"cell": {"a": 9.17, "c": 10.644}, "sites": [["Li", "6a", 0, 0, 0.25], ["Ca", "18e", 0.354, 0, 0.25], ["Os", "6b", 0, 0, 0], ["O", "36f", 0.0284, 0.1842, 0.3939]], "relaxed_in": "HSEsol", "starting_structure": "a measured one from the Crystallography Open Database"}, "notes_on_the_results": {"notes": ["Elastic constants in GPa (atoms relaxed under strains of about 1%, x along a and y in the plane of a and b): C₁₁ = 199, C₁₂ = 92.1, C₁₃ = 60.8, C₃₃ = 231, C₄₄ = 69.3, C₁₄ = 1.8.", "A polycrystal, by Hill's mean: bulk modulus 117 GPa, shear modulus 65.1 GPa, Young's modulus 165 GPa, Poisson's ratio 0.27."]}, "run_times": {"this_calculation": ["HSEsol relaxation in a fixed cell for the elastic constants, 5 runs (22 atoms, 3×3×3 k-mesh, spin-polarised): from 3.9 min (3 steps) to 32 min (8 steps) on 16 vCPUs (Intel Xeon), summing to 91 min."]}}